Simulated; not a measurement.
{"title": "First ligand exchange, on AlN(10-10), with one OH on each top Al and one H on each top N: TiCl₄ binds at O–H and loses Cl as HCl", "sort": "first ligand exchange", "process": "Steps of this sort occur in a precursor's half-cycle of atomic layer deposition. These molecules and this surface are one of many combinations that were calculated for comparison, and need not be a working process.", "equation": "O–H* + TiCl₄ → O–TiCl₃* + HCl", "notation": "A star marks what is bound to the surface.", "surface": "AlN(10-10), with one OH on each top Al and one H on each top N", "molecules": ["TiCl₄, titanium tetrachloride", "HCl, hydrogen chloride"], "series": [{"series": "on several surfaces: TiCl₄ binds at X–H and loses Cl as HCl", "what_changes": "the surface", "here": "AlN(10-10), with one OH on each top Al and one H on each top N"}, {"series": "on AlN(10-10), with one OH on each top Al and one H on each top N: MCl₄ binds at O–H and loses Cl as HCl", "what_changes": "the central atom M", "here": "Ti"}, {"series": "on AlN(10-10), with one OH on each top Al and one H on each top N: TiL₄ binds at O–H and loses L as HL", "what_changes": "the ligand L", "here": "Cl"}], "method": {"slab": "The slab was cut from the bulk crystal, with 4 bilayers and the same ending on its back. That and the lowest 2 bilayers are held. The best arrangements from annealing with the learned potential PET-MAD-S were at most 0.01 eV lower in DFT. The cell has r²SCAN+rVV10's own lattice constants. For this record DFT relaxed all but the 66 held atoms of the slab's 132 (Al₄₈N₄₈H₂₄O₁₂), in a periodic cell of 10.56 by 9.95 Å at 118° (0.93 nm²) that is 30 Å high. Any DFT that went into making the slab beforehand, as for its lattice constants, was done in our DFT code, another plane-wave PAW code.", "dft": "Plane-wave PAW DFT in VASP 6.6.1, with a cutoff of 500 eV, the Γ point alone, Gaussian smearing of 0.01 eV and a dipole correction. Each gas is one molecule in a box, at the same cutoff. The PAW datasets are VASP's Al, Cl_h, H_GW, N_GW_new, O_GW_new and Ti_sv_GW, whose projectors are applied in real space on slabs. Structures were converged on r²SCAN+rVV10's own forces, to 0.03 eV/Å unless a doubt says otherwise, by our optimiser, in which a learned potential only chooses the next point. Each energy is then a single point from a fresh start, with its total moment held at a whole number. Where a closed shell on a slab had orbitals that polarise easily, or a narrow gap, a start with opposed moments was tried too, and a triplet if that won, if the gap was narrow or, in r²SCAN+rVV10, if one atom had filled and empty levels close together. A molecule with a small gap was tried at other total moments. Other methods began from r²SCAN+rVV10's moments, and on a slab kept an open shell's total. The lowest state is given, and that search can miss a lower one. The values in HSE06-D3(BJ), rev-vdW-DF2 and RPBE are such single points on r²SCAN+rVV10's structures, and not those methods' own minima or saddles. RPBE has no dispersion term, so can put a state that dispersion binds, as it does a large adsorbed molecule, far too high. Short launches in RPBE start each run, seed its spins, and print the charges of r²SCAN+rVV10's orbitals, which they then hold still. Their energies and forces, of which VASP can warn, aren't used.", "search": "Paths were searched with the potential PET-MAD (PET-MAD-S 1.6, learned from r²SCAN without spin), with D3(BJ) added. From 8 choices of reacting atoms it relaxed 194 poses with the bonds half made, tried to climb from 26 of them to saddles, and drove the bonds from 20 other starts, and found 20 paths, repeats included. The choices were of these sorts: at an OH bonded to one Al, with that group's own hydrogen; at an OH bonded to one Al, with the proton of a neighbour, an OH bonded to one Al; at an OH bonded to one Al, with that group's own hydrogen, from a start that also touches an OH bonded to one Al. A second learned potential made 137 further searches for saddles and relaxed 200 poses of the adsorbed gas. The path that is given began as the second potential's proposal. 9 of the lowest paths were then tried in DFT. The record gives one that runs downhill from the gas if there is one, and otherwise the lowest, preferring those without side reactions. Each saddle has a negative curvature in DFT, and was followed down on both sides. A lower path, or another reaction altogether, may exist. Any barrier between the gas and the path's start wasn't searched for in DFT.", "zero_point_terms": "They are harmonic, from the vibrations of 11 atoms at and around the reacting bonds, with all the others held. Each is for r²SCAN+rVV10's own states, and needn't suit a method whose value is between others. DFT's are from central differences of 0.03 Å, which soften the turning of an X–H, so that a free H₂'s or HF's reads up to about 200i cm⁻¹. "}, "known_errors": ["This sort of step missed our check against measurements. Against 4 measured apparent activation energies, of silanes with silica's OH and of water with Al–CH₃, with zero-point terms added, r²SCAN+rVV10 was off by 0.27 eV on average (31% of their mean size), and too low in 2. On the same structures the error was 0.26 eV (30%) in HSE06-D3(BJ), 0.28 eV (33%) in rev-vdW-DF2, 0.48 eV (56%) in RPBE. Of 5 differences over 0.3 eV between those cases, r²SCAN+rVV10 had the right sign in 3, and was off by 0.45 eV (55%) on average. One reference was measured in supercritical CO₂, and one is our slope through two measured rates. No barrier of a metal precursor, or on a nitride, was checked. As a rough test of energies, one molecule's ligand exchanges in r²SCAN+rVV10 released this share of a whole cycle's measured heat, which includes the film's condensation: 72% for Al₂O₃. These checks, and any counts of repeated searches, are from calculations in our DFT code, another code. On our DFT code's structures for 81 cases, VASP's barriers and energies differed from that code's by a mean 0.016 eV in r²SCAN+rVV10 (1.4% of their mean size), by 0.009 eV or less in HSE06-D3(BJ) and RPBE (under 1%), and by 0.031 eV in rev-vdW-DF2 (3%). In the 38 quickest of 64 cases that were repeated whole, r²SCAN+rVV10's values differed by a median 0.013 eV (1%). But three of those searches ended with another path or site, and had values up to fourfold, or 1.5 eV, apart.", "In 97 random steps of this kind, searched with one potential, a second search with twice the tries found a path more than 0.1 eV lower, or one with no barrier, in 16, where barriers averaged 0.9 eV. Three slower ones hadn't ended, and neither search can find a mechanism that wasn't among its routes.", "In our DFT code, a finer k-mesh moved barriers and reaction energies by under 0.01 eV on average (under 1%), and by 0.17 eV at most.", "Energies are electronic ones, extrapolated to no smearing, with no zero-point, thermal or entropy terms and no spin–orbit coupling. They hold for this slab and coverage, and the slab's size wasn't varied for this case."], "doubts": ["Some of these results are doubtful; see the notes after them."], "reacting_bonds": {"site_and_mechanism": "at an OH bonded to one Al, with that group's own hydrogen, from a start that also touches an OH bonded to one Al", "bonds_to_form": ["H102–Cl135", "Ti133–O101"], "bonds_to_break": ["O101–H102"], "pairs_that_the_search_drew_together": ["Ti133–O97"], "bonds_free_to_break_or_stay": ["Ti133–Cl135"]}, "outcome": "Three saddles were found on the path.", "values": [{"quantity": "barrier", "definition": "The energy of saddle 1 less that of the path's start. It's the path's largest rise from a minimum to a later saddle. The barrier leaves out saddle 3, since intermediate 3 already has the bonding of the path's end, but for which of some like atoms is which. In RPBE, another of the path's saddles or minima gives a larger value, which is the one given.", "eV": {"r²SCAN+rVV10": 0.92, "HSE06-D3(BJ)": 0.91, "rev-vdW-DF2": 0.83, "RPBE": 0.72}, "agreement": "The slab's 3 methods with dispersion span 0.09 eV, or 10% of r²SCAN+rVV10's value.", "zero_point_term_to_add_eV": {"r²SCAN+rVV10": 0.0}}, {"quantity": "saddle's energy from the gas", "definition": "The energy of saddle 1 less that of the reactants apart. It's negative where the saddle lies below the gas's level. In RPBE, another of the path's saddles or minima gives a larger value, which is the one given.", "eV": {"r²SCAN+rVV10": -0.8, "HSE06-D3(BJ)": -0.98, "rev-vdW-DF2": -0.61, "RPBE": 0.74}, "agreement": "The slab's 3 methods with dispersion agree on the sign, and span 0.37 eV, or 46% of r²SCAN+rVV10's value. RPBE, without dispersion, has the opposite sign to r²SCAN+rVV10.", "zero_point_term_to_add_eV": {"r²SCAN+rVV10": 0.03}}, {"quantity": "reverse barrier", "definition": "The energy of saddle 1 less that of intermediate 3. It's the largest such rise on the way back from the path's end. In RPBE, another of the path's saddles or minima gives a larger value, which is the one given.", "eV": {"r²SCAN+rVV10": 0.54, "HSE06-D3(BJ)": 0.58, "rev-vdW-DF2": 0.51, "RPBE": 0.51}, "agreement": "The slab's 3 methods with dispersion span 0.07 eV, or 13% of r²SCAN+rVV10's value.", "zero_point_term_to_add_eV": {"r²SCAN+rVV10": 0.1}}, {"quantity": "adsorption energy", "definition": "The energy of the path's start less that of the reactants apart. It's negative where the gas binds, before it reacts. Places near the reacting sites were searched, and DFT also began from the lowest pose of a separate search over the whole face.", "eV": {"r²SCAN+rVV10": -1.72, "HSE06-D3(BJ)": -1.89, "rev-vdW-DF2": -1.44, "RPBE": 0.01}, "agreement": "The slab's 3 methods with dispersion agree on the sign, and span 0.45 eV, or 26% of r²SCAN+rVV10's value.", "zero_point_term_to_add_eV": {"r²SCAN+rVV10": 0.04}}, {"quantity": "reaction energy", "definition": "The energy of the products apart less that of the reactants apart. It's negative where the step releases energy. The surface after was relaxed from this path's end, and may not be in its lowest form.", "eV": {"r²SCAN+rVV10": -0.8, "HSE06-D3(BJ)": -1.05, "rev-vdW-DF2": -0.64, "RPBE": 0.23}, "agreement": "The slab's 3 methods with dispersion agree on the sign, and span 0.41 eV, or 51% of r²SCAN+rVV10's value. RPBE, without dispersion, has the opposite sign to r²SCAN+rVV10.", "zero_point_term_to_add_eV": {"r²SCAN+rVV10": -0.09}}, {"quantity": "reaction energy to the lowest product found", "definition": "The same equation's energy, to the lowest product of a separate search over sites and conformers, which a learned potential proposed and DFT relaxed. No path to that product was calculated. This case's series take this value. Its route or site, before it relaxed: at an OH bonded to one Al, with that group's own hydrogen. In it O97 is bonded to Ti133 and Al85; Ti133 is bonded to O97, O101, Cl137, Cl135 and Cl136.", "eV": {"r²SCAN+rVV10": -0.86, "HSE06-D3(BJ)": -1.11, "rev-vdW-DF2": -0.71, "RPBE": 0.08}, "agreement": "The slab's 3 methods with dispersion agree on the sign, and span 0.40 eV, or 47% of r²SCAN+rVV10's value. RPBE, without dispersion, has the opposite sign to r²SCAN+rVV10."}, {"quantity": "reaction energy before anything leaves", "definition": "The energy of the path's end less that of the reactants apart.", "eV": {"r²SCAN+rVV10": -1.18, "HSE06-D3(BJ)": -1.43, "rev-vdW-DF2": -0.98, "RPBE": 0.3}, "agreement": "The slab's 3 methods with dispersion agree on the sign, and span 0.45 eV, or 38% of r²SCAN+rVV10's value. RPBE, without dispersion, has the opposite sign to r²SCAN+rVV10.", "zero_point_term_to_add_eV": {"r²SCAN+rVV10": -0.05}}, {"quantity": "desorption energy of what leaves", "definition": "The energy of the products apart less that of the path's end. It includes the surface's relaxation afterwards, and no barrier to it was searched for.", "eV": {"r²SCAN+rVV10": 0.38, "HSE06-D3(BJ)": 0.39, "rev-vdW-DF2": 0.34, "RPBE": -0.07}, "agreement": "The slab's 3 methods with dispersion agree on the sign, and span 0.05 eV, or 13% of r²SCAN+rVV10's value. RPBE, without dispersion, has the opposite sign to r²SCAN+rVV10.", "zero_point_term_to_add_eV": {"r²SCAN+rVV10": -0.04}}], "rate_constants": {"about": "log₁₀ of rates in s⁻¹ over one saddle at one site, by harmonic transition-state theory. Each takes its method's energies, and r²SCAN+rVV10's quantum vibrations of the atoms that the zero-point terms cover, with those under 50 cm⁻¹ raised to that. The spread is that of the methods with dispersion. It isn't the whole error, since tunnelling, other paths, anharmonic motion and the other atoms' entropy are left out. None is given where a barrier is too low for the theory, or from a molecule that the method binds by under 3kT. They haven't been checked against measurements, and aren't rates of growth or etching.", "tables": [{"of": "From the gas over saddle 1. It's for a free site and an ideal gas at 1 Torr, and holds while adsorbed molecules mostly desorb again. None is given where they would mostly fill the site. In RPBE another saddle or minimum gives a larger rise, so there the step is probably slower.", "rates": [{"celsius": 400, "log10_per_second": {"r²SCAN+rVV10": null, "HSE06-D3(BJ)": null, "rev-vdW-DF2": 4.1, "RPBE": -5.7}}]}, {"of": "From the path's start over saddle 1. The molecule can desorb instead, so this doesn't rank gases by how readily they react. In RPBE another saddle or minimum gives a larger rise, so there the step is probably slower.", "rates": [{"celsius": 100, "log10_per_second": {"r²SCAN+rVV10": 0.1, "HSE06-D3(BJ)": 0.2, "rev-vdW-DF2": 1.3, "RPBE": null}, "spread_in_decades": 1.2}, {"celsius": 200, "log10_per_second": {"r²SCAN+rVV10": 2.7, "HSE06-D3(BJ)": 2.8, "rev-vdW-DF2": 3.7, "RPBE": null}, "spread_in_decades": 1.0}, {"celsius": 300, "log10_per_second": {"r²SCAN+rVV10": 4.4, "HSE06-D3(BJ)": 4.5, "rev-vdW-DF2": 5.2, "RPBE": null}, "spread_in_decades": 0.8}, {"celsius": 400, "log10_per_second": {"r²SCAN+rVV10": 5.6, "HSE06-D3(BJ)": 5.7, "rev-vdW-DF2": 6.3, "RPBE": null}, "spread_in_decades": 0.7}]}, {"of": "Backwards from intermediate 3 over saddle 1. The molecule can desorb instead, so this doesn't rank gases by how readily they react. In RPBE another saddle or minimum gives a larger rise, so there the step is probably slower.", "rates": [{"celsius": 100, "log10_per_second": {"r²SCAN+rVV10": 3.2, "HSE06-D3(BJ)": 2.6, "rev-vdW-DF2": 3.6, "RPBE": null}, "spread_in_decades": 1.0}, {"celsius": 200, "log10_per_second": {"r²SCAN+rVV10": 5.0, "HSE06-D3(BJ)": 4.6, "rev-vdW-DF2": 5.3, "RPBE": null}, "spread_in_decades": 0.7}, {"celsius": 300, "log10_per_second": {"r²SCAN+rVV10": 6.2, "HSE06-D3(BJ)": 5.8, "rev-vdW-DF2": 6.5, "RPBE": null}, "spread_in_decades": 0.7}, {"celsius": 400, "log10_per_second": {"r²SCAN+rVV10": 7.1, "HSE06-D3(BJ)": 6.7, "rev-vdW-DF2": 7.3, "RPBE": null}, "spread_in_decades": 0.6}]}]}, "notes": ["Where two minima follow each other on the path, the saddle between them wasn't located. They can differ in conformation or in bonding.", "HSE06-D3(BJ)'s exact exchange is on VASP's coarser grid (PRECFOCK = Fast). "], "states": {"about": "All of these are r²SCAN+rVV10's, unless a key names another method. An atom's number is its place in the cell, and a bonded neighbour is any atom within about 1.3 times the sum of the covalent radii, which at a saddle can be a mere contact. Energies count from the surface before the step, with any arriving gas far away. An imaginary wavenumber is from DFT's curvature along a direction that the optimiser's model gave, so its size is roughly a lower limit. Stiff vibrations are the harmonic ones above 1300 cm⁻¹, of the atoms around the reacting bonds alone. A slab's gap and edges are those of the whole thin slab at its k-points, surface states and underside included, so they aren't the material's own. Where a molecule has no bound empty level, its LUMO is a state of its box. The dipole is the whole cell's, and is positive where its positive end is on top. Bader's charges are from VASP's smooth valence density, in basins that critic2 found, and in tests lay up to 0.23 e from those of our DFT code (about 6% of Si's, and 10% of H's). ", "in_order": [{"state": "the surface before the step", "is": "a minimum", "lengths_Å": {"O101–H102": 0.97}, "stiff_vibrations_per_cm": [3752, 3759], "bonded_neighbours_Å": {"O97": "H98 0.97, Al85 1.74", "O101": "H102 0.97, Al87 1.74", "H102": "O101 0.97"}, "bader_charges_e": {"O97": -1.47, "O101": -1.46, "H102": 0.64}, "gap_eV": {"r²SCAN+rVV10": 5.09, "HSE06-D3(BJ)": 5.85}, "band_edges_from_the_vacuum_eV": {"r²SCAN+rVV10": {"highest_filled": -6.95, "lowest_empty": -1.85}, "HSE06-D3(BJ)": {"highest_filled": -7.55, "lowest_empty": -1.69}}, "dipole_e_Å": -0.01}, {"state": "the arriving gas", "is": "a molecule of TiCl₄", "lengths_Å": {"Ti133–Cl135": 2.17}, "bonded_neighbours_Å": {"Ti133": "Cl137 2.17, Cl136 2.17, Cl134 2.17, Cl135 2.17", "Cl135": "Ti133 2.17"}, "bader_charges_e": {"Ti133": 2.01, "Cl135": -0.5}, "homo_lumo_gap_eV": {"r²SCAN+rVV10": 4.08, "HSE06-D3(BJ)": 5.12}}, {"state": "the path's start", "is": "a minimum", "energy_eV": -1.72, "lengths_Å": {"H102–Cl135": 5.05, "Ti133–O101": 4.61, "O101–H102": 0.96, "Ti133–O97": 2.15, "Ti133–Cl135": 2.4}, "stiff_vibrations_per_cm": [3484, 3798], "bonded_neighbours_Å": {"O97": "H98 0.98, Al85 1.77, Ti133 2.15", "O101": "H102 0.96, Al87 1.74", "H102": "O101 0.96", "Ti133": "O97 2.15, O107 2.15, Cl137 2.22, Cl136 2.22, Cl134 2.31, Cl135 2.40", "Cl135": "Ti133 2.40"}, "bader_charges_e": {"O97": -1.46, "O101": -1.46, "H102": 0.65, "Ti133": 2.16, "Cl135": -0.67, "sum over the atoms from the gas": -0.14}, "gap_eV": {"r²SCAN+rVV10": 3.04, "HSE06-D3(BJ)": 4.13}, "dipole_e_Å": -0.63, "other_bonds_since_the_reactants": "O107–Ti133 formed"}, {"state": "saddle 1", "is": "a saddle", "energy_eV": -0.8, "lengths_Å": {"H102–Cl135": 3.5, "Ti133–O101": 4.64, "O101–H102": 0.96, "Ti133–O97": 2.17, "Ti133–Cl135": 3.31}, "angles_deg": {"O101–H102–Cl135": 134, "Ti133–Cl135–H102": 171, "H102–O101–Ti133": 105, "Cl135–Ti133–O101": 119}, "stiff_vibrations_per_cm": [3492, 3813], "bonded_neighbours_Å": {"O97": "H98 0.98, Al85 1.78, Ti133 2.17", "O101": "H102 0.96, Al87 1.74", "H102": "O101 0.96", "Ti133": "O107 1.98, O97 2.17, Cl136 2.19, Cl137 2.20, Cl134 2.21", "Cl135": "none"}, "bader_charges_e": {"O97": -1.45, "O101": -1.46, "H102": 0.64, "Ti133": 2.14, "Cl135": -0.74}, "gap_eV": {"r²SCAN+rVV10": 2.46, "HSE06-D3(BJ)": 3.5}, "dipole_e_Å": -0.64, "other_bonds_since_the_reactants": "O107–Ti133 formed"}, {"state": "intermediate 1", "is": "a minimum", "energy_eV": -0.85, "lengths_Å": {"H102–Cl135": 2.83, "Ti133–O101": 4.54, "O101–H102": 0.97, "Ti133–O97": 2.13, "Ti133–Cl135": 3.83}, "other_bonds_since_the_reactants": "O107–Ti133 formed"}, {"state": "intermediate 2", "is": "a minimum", "energy_eV": -0.89, "lengths_Å": {"H102–Cl135": 2.28, "Ti133–O101": 4.53, "O101–H102": 0.98, "Ti133–O97": 2.12, "Ti133–Cl135": 4.15}, "other_bonds_since_the_reactants": "O107–Ti133 formed"}, {"state": "saddle 2", "is": "a saddle", "energy_eV": -0.84, "lengths_Å": {"H102–Cl135": 2.16, "Ti133–O101": 4.09, "O101–H102": 0.98, "Ti133–O97": 1.97, "Ti133–Cl135": 4.56}, "angles_deg": {"O101–H102–Cl135": 142, "Ti133–Cl135–H102": 172, "H102–O101–Ti133": 103, "Cl135–Ti133–O101": 135}, "stiff_vibrations_per_cm": [2421, 3407], "bonded_neighbours_Å": {"O97": "H98 1.04, Al85 1.79, Ti133 1.97", "O101": "H102 0.98, Al87 1.77", "H102": "O101 0.98", "Ti133": "O97 1.97, O107 2.13, Cl137 2.18, Cl134 2.21, Cl136 2.22", "Cl135": "none"}, "bader_charges_e": {"O97": -1.44, "O101": -1.47, "H102": 0.66, "Ti133": 2.13, "Cl135": -0.78}, "gap_eV": {"r²SCAN+rVV10": 1.98, "HSE06-D3(BJ)": 3.02}, "dipole_e_Å": -0.61, "other_bonds_since_the_reactants": "O107–Ti133 formed"}, {"state": "intermediate 3", "is": "a minimum", "energy_eV": -1.34, "lengths_Å": {"H102–Cl135": 1.4, "Ti133–O101": 4.27, "O101–H102": 1.42, "Ti133–O97": 1.75, "Ti133–Cl135": 4.94}, "stiff_vibrations_per_cm": [1527, 3659], "bonded_neighbours_Å": {"O97": "Al85 1.74, Ti133 1.75", "O101": "H98 0.97, Al87 1.77", "H102": "Cl135 1.40", "Ti133": "O97 1.75, O107 2.24, Cl134 2.22, Cl136 2.26, Cl137 2.27", "Cl135": "H102 1.40"}, "bader_charges_e": {"O97": -1.29, "O101": -1.42, "H102": 0.48, "Ti133": 2.14, "Cl135": -0.55}, "gap_eV": {"r²SCAN+rVV10": 3.33, "HSE06-D3(BJ)": 4.44}, "dipole_e_Å": -0.74, "other_bonds_since_the_reactants": "H98–O101 and O107–Ti133 formed, and O97–H98 parted"}, {"state": "intermediate 4", "is": "a minimum", "energy_eV": -0.87, "lengths_Å": {"H102–Cl135": 1.39, "Ti133–O101": 3.39, "O101–H102": 1.44, "Ti133–O97": 1.73, "Ti133–Cl135": 5.07}, "other_bonds_since_the_reactants": "H98–O101 formed, and O97–H98 parted"}, {"state": "saddle 3", "is": "a saddle", "energy_eV": -0.83, "lengths_Å": {"H102–Cl135": 1.34, "Ti133–O101": 2.83, "O101–H102": 1.66, "Ti133–O97": 1.73, "Ti133–Cl135": 4.7}, "angles_deg": {"O101–H102–Cl135": 170, "Ti133–Cl135–H102": 30, "H102–O101–Ti133": 104, "Cl135–Ti133–O101": 37}, "stiff_vibrations_per_cm": [2181, 3727], "bonded_neighbours_Å": {"O97": "Ti133 1.73, Al85 1.75", "O101": "H98 0.96, Al87 1.76", "H102": "Cl135 1.34", "Ti133": "O97 1.73, Cl136 2.18, Cl134 2.21, Cl137 2.27", "Cl135": "H102 1.34"}, "bader_charges_e": {"O97": -1.26, "O101": -1.45, "H102": 0.42, "Ti133": 2.1, "Cl135": -0.45}, "gap_eV": {"r²SCAN+rVV10": 3.57, "HSE06-D3(BJ)": 4.65}, "dipole_e_Å": -0.51, "other_bonds_since_the_reactants": "H98–O101 formed, and O97–H98 parted"}, {"state": "the path's end", "is": "a minimum", "energy_eV": -1.18, "lengths_Å": {"H102–Cl135": 1.31, "Ti133–O101": 2.1, "O101–H102": 3.17, "Ti133–O97": 1.72, "Ti133–Cl135": 4.71}, "stiff_vibrations_per_cm": [2557, 3322], "bonded_neighbours_Å": {"O97": "Ti133 1.72, Al85 1.76", "O101": "H98 0.99, Al87 1.78, Ti133 2.10", "H102": "Cl135 1.31", "Ti133": "O97 1.72, O101 2.10, Cl136 2.22, Cl134 2.34, Cl137 2.34", "Cl135": "H102 1.31"}, "bader_charges_e": {"O97": -1.23, "O101": -1.47, "H102": 0.36, "Ti133": 2.15, "Cl135": -0.39}, "gap_eV": {"r²SCAN+rVV10": 3.26, "HSE06-D3(BJ)": 4.38}, "dipole_e_Å": -0.57, "other_bonds_since_the_reactants": "H98–O101 formed, and O97–H98 parted"}, {"state": "the surface after the step", "is": "a minimum", "lengths_Å": {"Ti133–O101": 2.13, "Ti133–O97": 1.73}, "stiff_vibrations_per_cm": [3448], "bonded_neighbours_Å": {"O97": "Ti133 1.73, Al85 1.75", "O101": "H98 0.98, Al87 1.77, Ti133 2.13", "Ti133": "O97 1.73, O101 2.13, Cl136 2.22, Cl134 2.29, Cl137 2.35"}, "bader_charges_e": {"O97": -1.25, "O101": -1.48, "Ti133": 2.15}, "gap_eV": {"r²SCAN+rVV10": 3.31, "HSE06-D3(BJ)": 4.42}, "band_edges_from_the_vacuum_eV": {"r²SCAN+rVV10": {"highest_filled": -7.72, "lowest_empty": -4.42}, "HSE06-D3(BJ)": {"highest_filled": -8.34, "lowest_empty": -3.93}}, "dipole_e_Å": -0.58, "other_bonds_since_the_reactants": "H98–O101 formed, and O97–H98 parted"}, {"state": "the leaving gas", "is": "a molecule of HCl", "lengths_Å": {"H102–Cl135": 1.28}, "stiff_vibrations_per_cm": [2972], "bonded_neighbours_Å": {"H102": "Cl135 1.28", "Cl135": "H102 1.28"}, "bader_charges_e": {"H102": 0.29, "Cl135": -0.29}, "homo_lumo_gap_eV": {"r²SCAN+rVV10": 7.79, "HSE06-D3(BJ)": 8.31}}]}, "structures": {"about": "Positions in Å of the reacting groups and the atoms that hold them, with the vacuum along +z. The slab is periodic in its plane, so two bonded atoms may be printed a cell apart. The minima and saddles are r²SCAN+rVV10's.", "the path's start": "Al85 -2.15 7.30 17.12; Al87 0.59 8.74 17.17; O97 -1.94 6.76 18.79; H98 -1.13 7.13 19.19; O101 0.60 8.07 18.77; H102 1.19 8.44 19.44; O107 -4.53 5.38 18.79; Ti133 -3.23 6.07 20.37; Cl134 -4.32 8.09 20.13; Cl135 3.76 12.74 20.03; Cl136 -4.68 5.19 21.80; Cl137 -1.69 6.80 21.78", "saddle 1": "Al85 -2.15 7.29 17.12; Al87 0.58 8.75 17.18; O97 -1.99 6.72 18.80; H98 -1.17 7.09 19.19; O101 0.56 8.09 18.79; H102 0.95 8.55 19.53; O107 -4.47 5.58 18.86; Ti133 -3.43 6.34 20.37; Cl134 -3.67 8.54 20.44; Cl135 1.90 11.86 20.14; Cl136 -5.00 5.93 21.84; Cl137 -1.67 5.76 21.55", "saddle 2": "Al85 -2.16 7.31 17.06; Al87 0.55 8.74 17.19; O97 -1.95 6.86 18.78; H98 -1.03 7.29 19.01; O101 0.35 7.97 18.77; H102 0.59 8.59 19.49; O107 -4.34 5.50 18.81; Ti133 -2.92 6.05 20.30; Cl134 -1.63 7.27 21.62; Cl135 1.19 10.64 19.85; Cl136 -4.74 6.29 21.55; Cl137 -2.03 4.08 20.50", "saddle 3": "Al85 -2.14 7.30 17.12; Al87 0.59 8.78 17.15; O97 -1.78 6.81 18.77; H98 1.35 7.95 19.31; O101 0.71 8.53 18.89; H102 0.96 9.89 19.80; O107 -4.55 5.29 18.77; Ti133 -1.21 7.07 20.37; Cl134 -1.68 9.15 20.95; Cl135 1.38 10.99 20.43; Cl136 -2.48 5.83 21.65; Cl137 0.81 6.07 20.60", "the path's end": "Al85 -2.13 7.30 17.13; Al87 0.59 8.77 17.11; O97 -1.63 6.94 18.77; H98 1.72 8.67 19.14; O101 0.85 8.32 18.82; H102 0.44 10.88 20.64; O107 -4.38 5.38 18.75; Ti133 -0.60 7.45 20.06; Cl134 -1.30 9.67 20.34; Cl135 1.53 11.59 20.80; Cl136 -1.59 6.82 21.94; Cl137 0.98 5.74 20.24"}, "notes_on_the_results": {"doubts": ["Intermediate 4 lies 0.47 eV above intermediate 3. No path up to it was converged, so a higher saddle may lie there.", "By intermediate 3, O97–H98 parted too. The equation doesn't show that, and the energies include it."]}, "run_times": ["search for the step's paths with the learned potential PET-MAD and D3(BJ) (137 atoms): 5,817 s on 16 vCPUs (AMD EPYC).", "first guesses at the step's saddles with the learned potential PET-MAD and D3(BJ) (137 atoms): 463 s on 16 vCPUs (AMD EPYC).", "searches for saddles and their ends with a learned potential, and not DFT, 3 runs (137 atoms): 17 to 180 s each on one shared H100.", "turning groups about their bonds, with no energies: 4 s on 4 vCPUs (AMD EPYC).", "relaxations with a learned potential, and not DFT, 2 runs (135 to 137 atoms): 53 to 99 s each on one shared H100.", "checks of the proposed structures with the learned potential PET-MAD and D3(BJ), 2 runs (137 atoms): 32 to 226 s each on 8 vCPUs (AMD EPYC, Intel Xeon).", "r²SCAN+rVV10 relaxation in VASP, with the learned potential PET-MAD choosing the steps, 9 runs (132 to 137 atoms): 222 to 398 s each on 32 vCPUs (AMD EPYC, Intel Xeon).", "r²SCAN+rVV10 single point in VASP, after a rough start in RPBE, 18 runs (132 to 137 atoms): 226 to 1,447 s each on 32 vCPUs (AMD EPYC, Intel Xeon).", "r²SCAN+rVV10 relaxation of a molecule in VASP, with the learned potential PET-MAD choosing the steps, 2 runs (2 to 5 atoms): 78 to 191 s each on 8 vCPUs (AMD EPYC, Intel Xeon).", "r²SCAN+rVV10 single point of a molecule in VASP, after a rough start in RPBE, 2 runs (2 to 5 atoms): 75 to 210 s each on 8 vCPUs (AMD EPYC, Intel Xeon).", "r²SCAN+rVV10 search for saddles and their ends in VASP, with the learned potential PET-MAD choosing the steps (137 atoms): 14,137 s on 32 vCPUs (Intel Xeon).", "search for the lowest product with the learned potential PET-MAD and D3(BJ) (137 atoms): 766 s on 16 vCPUs (AMD EPYC).", "rev-vdW-DF2 single point in VASP, after a rough start in RPBE, 9 runs (132 to 137 atoms): 161 to 621 s each on 16 vCPUs (AMD EPYC, Intel Xeon).", "RPBE single point in VASP, after a rough start in RPBE, 9 runs (132 to 137 atoms): 120 to 542 s each on 16 vCPUs (AMD EPYC, Intel Xeon).", "HSE06-D3(BJ) single point in VASP, after a rough start in RPBE, 9 runs (132 to 137 atoms): 318 to 6,451 s each on 32 vCPUs (AMD EPYC, Intel Xeon).", "rev-vdW-DF2 single point of a molecule in VASP, after a rough start in RPBE, 2 runs (2 to 5 atoms): 38 to 841 s each on 8 vCPUs (AMD EPYC, Intel Xeon).", "RPBE single point of a molecule in VASP, after a rough start in RPBE, 2 runs (2 to 5 atoms): 20 to 155 s each on 8 vCPUs (AMD EPYC, Intel Xeon).", "HSE06-D3(BJ) single point of a molecule in VASP, after a rough start in RPBE, 2 runs (2 to 5 atoms): 25 to 67 s each on 8 vCPUs (AMD EPYC, Intel Xeon).", "r²SCAN+rVV10 force constants by finite differences in VASP, 8 runs (132 to 137 atoms): 1,777 to 5,557 s each on 32 vCPUs (AMD EPYC, Intel Xeon).", "r²SCAN+rVV10 force constants by finite differences in VASP, 2 runs (2 to 5 atoms): 309 to 1,065 s each on 8 vCPUs (Intel Xeon)."]}